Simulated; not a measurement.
{"formula": "Ag3TcBr6Cl2", "space_group": "C2/m", "property": "relaxed structure and formation energy", "method": {"name": "r²SCAN+rVV10", "program": "dft"}, "notes": ["A learned potential took the relaxation's first steps, and DFT finished it. No distortion of lower symmetry was looked for, except any that an order of spins or orbitals brings, so the crystal may be unstable against one.", "The hull is built from a list of measured and predicted phases of these elements, in the same method. Most of those were relaxed by a learned potential and then loosely by DFT, which in a few left the potential's cell as it was.", "In our tests the cohesive energies of 22 transition metals missed by 0.4 eV per atom on average, and a compound carries its elements' errors in proportion.", "The density takes Tc's mass number as 98.", "The states at the Fermi level are averaged over about 0.1 eV.", "A label such as Ag1 counts that element's sites, in the structure's order.", "The formation energy is relative to fcc Ag, hcp Tc, solid Br₂ and Cl₂ molecules.", "Our list of phases has no other structure of this formula, so none was compared.", "Technetium has no stable isotope, so this crystal is radioactive.", "Without a U, r²SCAN+rVV10 can turn an insulating oxide or halide with moments into a metal.", "r²SCAN+rVV10 can give a metal moments that are too large, or that the real one lacks, and can choose the wrong order."], "structure": {"cell": {"a": 13.967, "b": 7.443, "c": 6.186, "beta": 102.06}, "sites": [["Ag", "2a", 0, 0, 0], ["Ag", "4f", 0.25, 0.25, 0.5], ["Tc", "2d", 0, 0.5, 0.5], ["Br", "4i", 0.3805, 0, 0.7503], ["Br", "8j", 0.0952, 0.2576, 0.7382], ["Cl", "4i", 0.164, 0, 0.2547]], "relaxed_in": "r²SCAN+rVV10", "before_relaxation": {"source": "a calculated one from the Alexandria database", "space_group": "C2/m", "cell": {"a": 14.474, "b": 7.666, "c": 6.267, "beta": 103.15}, "sites": [["Ag", "2a", 0, 0, 0], ["Ag", "4f", 0.25, 0.25, 0.5], ["Tc", "2d", 0, 0.5, 0.5], ["Br", "4i", 0.3778, 0, 0.7284], ["Br", "8j", 0.0909, 0.2654, 0.745], ["Cl", "4i", 0.1631, 0, 0.2682]]}}, "values": {"formation_energy_eV_per_atom": -0.527, "energy_above_hull_meV_per_atom": 40, "cohesive_energy_eV_per_atom": 2.83, "band_gap_eV": 0.0, "states_at_fermi_level_per_eV_per_atom": 0.48, "unenhanced_sommerfeld_coefficient_mJ_per_K2_per_mol_of_atoms": 1.13, "density_g_per_cm3": 5.13, "volume_Å3_per_atom": 26.21, "magnetic_order": "antiferromagnetic", "kind_of_order_is_decided_in_this_method": true, "net_moment_μB_per_formula_unit": 0.0, "dimensions_of_bonding": 3, "is_polar": false, "nearest_neighbours_Å": {"Ag–Cl": 2.49, "Tc–Br": 2.5}, "neighbours": {"Ag1": "2 Cl at 2.49 Å (180° apart) and 4 Br at 2.99 Å [AgCl₂Br₄ octahedron, angles 80 to 100°]", "Ag2": "2 Cl at 2.54 Å (180° apart) and 4 Br (2 at 2.83 and 2 at 2.86 Å) [AgCl₂Br₄ octahedron, angles 78 to 102°]", "Tc": "6 Br (2 at 2.50 and 4 at 2.52 Å) [TcBr₆ octahedron]", "Br1": "1 Tc at 2.50 Å and 2 Ag at 2.83 Å", "Br2": "1 Tc at 2.52 Å and 2 Ag at 2.86 and 2.99 Å", "Cl": "3 Ag (1 at 2.49 and 2 at 2.54 Å)"}, "shortest_distances_of_other_pairs_Å": {"Ag–Ag": 3.72, "Ag–Tc": 3.96}, "lowest_mixture_of_other_formulas": [{"formula": "Ag3Br4", "space_group": "C2/m", "share_of_atoms": 0.389, "formation_energy_eV_per_atom": -0.397, "structure_is_by_analogy": true}, {"formula": "Ag2TcBr6", "space_group": "R-3", "share_of_atoms": 0.375, "formation_energy_eV_per_atom": -0.522, "structure_is_from": "our own calculations"}, {"formula": "TcCl4", "space_group": "Pbca", "share_of_atoms": 0.208, "formation_energy_eV_per_atom": -1.039, "structure_is_from": "the Materials Project"}, {"formula": "Br2", "share_of_atoms": 0.028}], "energy_above_that_mixture_meV_per_atom": 40}, "notes_on_the_results": {"notes": ["Through its 4 Br and 2 Cl, Ag1 shares corners with 8 Ag (Ag–Cl/Br–Ag 129 to 137°) and 4 Tc. Through its 4 Br and 2 Cl, Ag2 shares edges with 2 Ag and 2 Tc, and corners with 4 Ag (Ag–Cl/Br–Ag 129 to 137°). Through its 6 Br, Tc shares edges with 4 Ag, and corners with 4 Ag.", "Its Fermi level lies about 0.3 eV below a gap of about 0.7 eV, with 2 holes between them for every 24 atoms."], "on_the_method": {"known_error": "On compounds with a large volume per atom in our tests, it missed measured formation enthalpies by 0.06 eV per atom and volumes by 1.7% on average. Its competing phases and elements may have used any of our builds. Put on one zero, their energies agreed within 0.13 meV per atom in nine of ten, but about one magnetic run in fifty ended in another state."}}, "run_times": {"relaxation_and_ground_state": ["The learned potential PET-MAD, first guess at the structure, which DFT may not use (12 atoms): 9 s on 4 vCPUs (AMD EPYC).", "r²SCAN+rVV10 single point, 2 runs (12 atoms): 17 s (60 k-points, light settings) and 30 s (30 k-points, spin-polarised) on 4 vCPUs (Intel Xeon).", "r²SCAN+rVV10 single point, 20 runs (spin-polarised): from 4 s (12 atoms, 60 k-points, light settings) to 92 s (48 atoms, 20 k-points, light settings) on 16 vCPUs, summing to 7.5 min.", "r²SCAN+rVV10 relaxation (12 atoms, 120 k-points, spin-polarised, 8 steps): 54 s on 16 vCPUs (Intel Xeon).", "r²SCAN+rVV10 single point with band energies (24 atoms, 160 k-points, bands at 112 k-points, spin-polarised): 48 s on 16 vCPUs (AMD EPYC).", "Together these used 2.5 vCPU-hours."]}}